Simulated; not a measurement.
{"formula": "Li2CaYF8", "space_group": "I-4", "property": "band gap", "method": {"name": "HSE06, without phonons or spin–orbit coupling", "program": "dft", "known_error": "In our tests HSE06 and r²SCAN disagreed on which magnets are half-metals, as on Co₂MnSi and Co₂FeSi, and we have no test of one spin's gap against measurement."}, "notes": ["HSE06 exaggerates a metal's splitting of the spins, and can make a half-metal of one that really has no such gap, or no moments.", "The calculation keeps the crystal's symmetry, so it could miss a gap that needs orbitals or charges to order, or atoms to pair.", "The remaining notes are on the crystal's structure and ground state.", "r²SCAN can give a metal moments that are too large, or that the real one lacks, and can choose the wrong order."], "caution": "The crystal's structure or ground state is in some doubt; see the notes after the results.", "structure": {"cell": {"a": 5.19, "c": 10.812}, "sites": [["Li", "2a", 0, 0, 0], ["Li", "2c", 0, 0.5, 0.25], ["Ca", "2b", 0, 0, 0.5], ["Y", "2d", 0, 0.5, 0.75], ["F", "8g", 0.1511, 0.2773, 0.9162], ["F", "8g", 0.1637, 0.7777, 0.3273]], "relaxed_in": "r²SCAN", "starting_structure": "a calculated one from the Alexandria database"}, "values": {"band_gap_eV": 0.0, "gap_of_one_spin_eV": 10.61, "sizes_of_the_largest_moments_within_atomic_spheres_μB": {"F": 0.14}}, "ground_state": {"method": "r²SCAN", "program": "dft", "energy_above_hull_meV_per_atom": 79, "band_gap_eV": 0.0, "magnetic_order": "ferromagnetic", "kind_of_order_is_decided_in_this_method": false}, "notes_on_the_results": {"notes": ["It is a half-metal in HSE06: the majority spin has a gap of 10.61 eV, with the Fermi level about 0.8 eV above the gap's lower edge.", "In r²SCAN it is a half-metal too.", "The remaining notes are on the crystal's structure and ground state.", "The magnetic order is undecided, since a rougher run with opposed spins, which are slight within the atomic spheres, ended near or below parallel spins and wasn't followed up.", "The ground state's Fermi level lies less than 0.1 eV below a gap of about 8.8 eV, with 1 hole between them for every 12 atoms. The crystal's carriers and moments are those of holes in its anions' p bands. A functional without exact exchange spreads such holes too far, and so can a hybrid on the same symmetric structure. A real crystal would probably trap them, on single anions or in bonds between two, and not be a magnetic metal."]}, "run_times": {"this_property": ["HSE06 single point with band energies (12 atoms, 128 k-points, bands at 1 k-point, spin-polarised): 51 s on 16 vCPUs (Intel Xeon)."]}}